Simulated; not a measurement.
{"formula": "Ca2Cu4Ga5", "space_group": "Immm", "property": "optical response and colour of a metal", "method": {"name": "r²SCAN", "program": "dft", "known_error": "In our tests on 21 metals, its reflectance near 633 nm missed the measured one by 4 percentage points in the median, but by 19 to 28 in copper, TiN and AuAl₂, and in an earlier test by 38 in VN."}, "notes": ["The spectrum is that of independent particles, without local fields or spin–orbit coupling. The free electrons' damping isn't calculated, but taken as 0.1 eV. The transitions between bands are smeared by 0.1 eV, and their lifetimes, which would smooth peaks and dips, are left out.", "A reflectance is a flat surface's at normal incidence, and the colour is that of its mirror reflection in daylight. They and ε are means over polarisations. The film is free-standing and has that mean ε, and the sunlight is AM1.5G. The sphere is far smaller than the wavelength, and a value for a range is a mean over photon energy.", "r²SCAN puts the filled d bands of Cu too high, so any transitions from them begin too low, in a true metal by some tenths of an eV.", "The lowest plasmon is taken as the first energy at which ε₁ rises through zero with an ε₂ under 2, or under 5 if that zero is sharp. The strongest peak of energy loss can lie far higher. Over 8 eV ε₁ often grazes zero, so the plasmon can be many eV wide, and another zero could have counted. Its energy hasn't been tested against measurement."], "structure": {"cell": {"a": 5.143, "b": 9.08, "c": 8.2}, "sites": [["Ca", "4i", 0, 0, 0.2413], ["Cu", "8l", 0, 0.3247, 0.2549], ["Ga", "2b", 0, 0.5, 0.5], ["Ga", "8n", 0.2475, 0.269, 0]], "relaxed_in": "r²SCAN", "starting_structure": "a calculated one from the Alexandria database"}, "values": {"unscreened_plasma_energy_of_free_electrons_eV": 4.38, "least_unscreened_plasma_energy_over_polarisations_eV": 3.22, "polarisation_of_plasmon_and_onset": "along a", "lowest_plasmon_eV": 13.11, "interband_onset_eV": null, "reflectance_percent": {"450 nm": 57, "550 nm": 58, "633 nm": 60, "650 nm": 60}, "permittivity_at_633_nm": {"ε1": -6.1, "ε2": 19}, "interband_ε2": {"0.5 eV": 62, "0.75 eV": 55, "1 eV": 45, "1.25 eV": 34, "1.5 eV": 23, "2 eV": 18, "3 eV": 11, "5 eV": 7.1}, "plasmonic_quality_−ε1/ε2_at_633_nm": 0.33, "colour_CIELAB": {"L*": 81, "a*": 1, "b*": 1, "C*": 1}, "sunlight_absorbed_by_an_opaque_piece_percent": 37, "daylight_through_a_10_nm_film_percent": 26, "width_of_hyperbolic_range_eV": 0.0, "absorption_of_a_small_sphere_in_water_um2_per_um3": {"400 to 700 nm": 18, "700 to 1350 nm": 4.7}, "mean_interband_ε2_from_800_to_2500_nm": 43}, "ground_state": {"method": "r²SCAN", "program": "dft", "energy_above_hull_meV_per_atom": 87, "magnetic_order": "none"}, "notes_on_the_results": {"notes": ["The free electrons' plasma energy is 4.38 eV (5.2 along a, 3.2 along b and 4.5 along c). The plasmon is given for light polarised along a, where the crystal conducts best. With the transitions between bands, the lowest plasmon lies at 13.11 eV, where that polarisation's ε₁ rises through zero and ε₂, with the free electrons' part, is 0.48.", "For light polarised along a, the ε₂ of the transitions between bands is already over 1 at 0.3 eV, the lowest energy that is looked at, so no onset is given. A clear window, in which it stays under 1 just above the plasmon, is looked for only where the plasmon lies under 5 eV.", "At 633 nm, by axis, ε is −13 + 18i along a, −1.5 + 15i along b and −4.3 + 23i along c. Depending on the polarisation, it reflects 68% along a, 51% along b and 60% along c, a contrast of 18 points by the unrounded values.", "The absorption of a small sphere of it in water has no strong, clear peak between 0.5 and 5 eV, but rises to 74 μm² per μm³ by 5 eV. The sphere's plasmon needs ε₁ near −3.5 and a small ε₂.", "From 0.45 eV to 1.19 eV, ε₁ is negative for one polarisation and positive for another, and that is the widest of several such stretches. But to count as hyperbolic it has to be larger in size than ε₂ in both, and no such range is 0.05 eV wide. Within that stretch it comes nearest at 0.75 eV, where ε is −18 + 82i along a, 5.7 + 44i along b and −22 + 54i along c."]}, "run_times": {"this_property": ["r²SCAN single point with independent-particle optics (11 atoms, 360 k-points, 149 bands, k·p interpolation between the k-points): 4.6 min on 4 vCPUs (Intel Xeon)."]}}